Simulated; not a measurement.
{"formula": "LuPt2Si", "space_group": "Pnma", "property": "Bader charges", "method": {"name": "r²SCAN, with Bader's analysis of the density", "program": "our DFT code", "known_error": "In our tests on over 100 crystals, our DFT code's and VASP's mean charges of an element differed by 0.01 e in the median, and by about 0.3 e at most, in perchlorates, where our DFT code's match a calculation with all the electrons."}, "notes": ["A Bader charge is not an oxidation state: in a salt it's usually smaller, and in an alloy it also counts how the atoms share the space.", "Our own script averages the atoms' charges, and gives any maximum of the density on a bond between two like atoms of a non-metal or metalloid to those atoms.", "Electrons between the atoms, as in an electride, count as an atom's unless the density has a maximum there.", "The values leave out spin–orbit coupling."], "values": {"mean_charges_e": {"Lu": 1.79, "Pt": -1.26, "Si": 0.73}, "mean_basin_volumes_Å3": {"Lu": 13.3, "Pt": 21.4, "Si": 11.2}}, "structure": {"cell": {"a": 7.169, "b": 6.93, "c": 5.421}, "sites": [["Lu", "4c", 0.0257, 0.25, 0.1352], ["Pt", "8d", 0.1833, 0.0503, 0.5912], ["Si", "4c", 0.3809, 0.25, 0.866]], "relaxed_in": "r²SCAN", "starting_structure": "a calculated one from the Materials Project"}, "ground_state": {"method": "r²SCAN", "program": "our DFT code", "energy_above_hull_meV_per_atom": 0, "magnetic_order": "none"}, "run_times": {"this_property": ["Our DFT code, r²SCAN single point with Bader charges (16 atoms, 350 k-points): 26 s on 16 vCPUs (AMD EPYC)."]}}